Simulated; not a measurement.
{"formula": "OsTe2", "space_group": "Pnnm", "property": "point defect", "of": {"defect": "Se on Te's site"}, "method": {"name": "r²SCAN supercell at one k-point, searched from several starting structures in PBEsol, corrected for its size, and set against HSE06's band edges", "program": "VASP 6.6.1, with our DFT code for the band edges and the permittivity, and pydefect 0.10.1 for the correction"}, "notes": ["Charges from +2 to −2 were calculated, in a supercell of 48 atoms whose images lie 10.6 Å apart. There, at one mean-value k-point, away from Γ, VASP relaxed 15 defect structures with PBEsol, and then, with r²SCAN, the best at each charge that the defect held. A relaxation stops, often at its first step in the second functional, once it is predicted to gain under 4 meV more in the first or 8 meV in the second, and that gain is counted. One that runs out of steps may have up to 50 meV left. The size correction (after Kumagai and Oba) uses a static permittivity of 18 to 27 by axis."], "caution": "Some of these results are doubtful; see the notes after them.", "values": {"host_band_gap_eV": 1.12, "stable_charges": [0], "transition_levels": [], "formation_energy_with_fermi_level_at_valence_band_top_eV": {"+2": 1.11, "+1": 0.67, "0": 0.31}, "formation_energy_with_fermi_level_in_mid_gap_eV": 0.31, "growth_for_these_energies": {"favours_the_defect": "most", "chemical_potentials_from_elements_at_0_K_eV": {"Se": -0.18, "Te": 0.0}, "in_equilibrium_with": ["solid OsSe₂ from the Materials Project"]}}, "structure": {"cell": {"a": 5.32, "b": 6.436, "c": 4.072}, "sites": [["Os", "2a", 0, 0, 0], ["Te", "4g", 0.2224, 0.367, 0]], "relaxed_in": "r²SCAN", "starting_structure": "a calculated one from the Materials Cloud three-dimensional crystals database, as copied in the data set Massive Atomic Diversity"}, "ground_state": {"method": "r²SCAN", "program": "our DFT code", "energy_above_hull_meV_per_atom": 0, "magnetic_order": "none"}, "notes_on_the_results": {"notes": ["Aligned by the mean electrostatic potential, HSE06's valence-band top lies 0.30 eV below r²SCAN's, and its conduction-band bottom 0.07 eV above r²SCAN's, whose gap is 0.75 eV with the supercell's settings. These values leave out spin–orbit coupling, which narrows the ground state's gap by 0.03 eV. Unless it is said below, a deep level stays put while those edges move, so its depth changes by that edge's shift.", "The defect is neutral at every Fermi level, with no level in the gap. No positive state was found to be stable in the gap (though the crossing (+1/0) lies only 0.36 eV inside the valence band).", "At a charge of 0, it has 3 Os at 2.59 Å and 1 Te at 2.90 Å, where Te had 3 Os at 2.65 Å and 1 Te at 2.92 Å.", "At a charge of +2 and +1, where it isn't stable, the last carriers may be the band's own, which only so small a cell holds near the defect. An electron that might trap itself beside it wasn't sought. Only the nearest neighbours are listed, so longer bonds may be left out.", "The remaining notes are on the crystal's structure and ground state.", "Without spin–orbit coupling, a narrow gap in r²SCAN of a compound of Sb, Te, Hg or Tl can be too wide as well as too narrow."], "on_the_method": {"known_error": "This sort of defect wasn't checked systematically, but donors' levels deeper than 0.1 eV were 0.4 eV from measured ones on average, and anion vacancies' 0.6 eV; formation energies were 0.5 eV off for Schottky and Frenkel pairs, nearly all in halides, and a like calculation of neutral oxygen vacancies was 0.8 eV off."}}, "run_times": {"this_property": ["Our DFT code, r²SCAN single point (6 atoms, 72 k-points): 5 s on 4 vCPUs (AMD EPYC).", "Our DFT code, HSE06 single point with band energies (6 atoms, 128 k-points, bands at 6 k-points): 76 s on 16 vCPUs (Intel Xeon).", "Our DFT code, HSE06 single point (6 atoms, 128 k-points): 75 s on 16 vCPUs (Intel Xeon).", "Our DFT code, r²SCAN single point with band energies (6 atoms, 180 k-points, bands at 4 k-points): 7 s on 4 vCPUs (AMD EPYC).", "Our DFT code, r²SCAN DFPT Γ-point phonons, permittivity and Born charges with their ground state (6 atoms, 160 k-points, further k-points of its own for the field's response): 35 s on 16 vCPUs (AMD EPYC).", "pydefect, finite-size charge corrections, 14 runs: 2 to 4 s each on 4 vCPUs, summing to 46 s.", "Its runs, timed or not, include those on the perfect crystal, and any on an element, but not those behind its hull of competing phases."]}}